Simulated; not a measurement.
{"formula": "Y2C3", "space_group": "I-43d", "property": "surface energy and work function", "of": {"face": "(1 1 0)", "terminations": ["half a plane of C, with C at 0.26 Å beneath it as cut", "half a plane of C, with C at 0.26 Å beneath it as cut"]}, "method": {"name": "r²SCAN on a slab", "program": "dft", "known_error": "In our r²SCAN tests, work functions were 0.2 eV too low on average and up to 0.7 (37 faces of 16 crystals), and five elements' mean surface energies within 21% of measurement; compounds' are untested."}, "notes": ["The surface stress is rough: in our test on one face of a metal, it went from 0.8 to 1.9 N/m with the mesh and the thickness.", "The cut leaves half of one plane on each side, and a face that ends in a whole plane can have very different values.", "The cut breaks 33.3 Y–C (2.51 to 2.82 Å) and 12.5 Y–Y (3.40 to 3.57 Å) bonds per nm², for the two new faces together.", "The slab's two sides end in the same planes, but their atoms may lie differently, so its energy and stress are their means, and any pair of numbers has one for each.", "The slab is bare and stoichiometric. A learned potential (PET-OMat) chose its cut and starting positions, from which r²SCAN relaxed it, with its middle held. A reconstruction may have been missed, and no other thickness was tried."], "structure": {"cell": {"a": 8.243}, "sites": [["Y", "16c", 0.0501, 0.0501, 0.0501], ["C", "24d", 0.2944, 0, 0.25]], "relaxed_in": "r²SCAN", "starting_structure": "a calculated one from the Materials Project", "slab": {"atoms": 80, "thickness_A": 11.7, "surface_cell": {"a": 7.14, "b": 13.67, "gamma": 100.0}}}, "values": {"mean_surface_energy_J_per_m2": 1.11, "work_function_eV": [3.47, 3.41], "mean_tensile_surface_stress_averaged_over_directions_N_per_m": -0.6, "outer_atoms_move_out_from_slab_middle_A": [{"C": -0.18}, {"C": -0.19}]}, "ground_state": {"method": "r²SCAN", "program": "dft", "energy_above_hull_meV_per_atom": 70, "magnetic_order": "none"}, "notes_on_the_results": {"notes": ["Another cut of this face gives 1.1 J/m², as the mean of its two sides."]}, "run_times": {"this_property": ["The learned potential PET-OMat, screening and relaxations of candidate slabs, 4 runs: from 1.9 min (at most 112 atoms, 1 face) to 8.1 min (at most 112 atoms, 6 faces) on 16 vCPUs, summing to 19 min.", "r²SCAN relaxation in a fixed cell, 6 runs (cell with vacuum): from 10 min (40 atoms, 36 k-points, 8 steps) to 65 min (80 atoms, 24 k-points, 15 steps) on 16 vCPUs, summing to 2.6 h.", "r²SCAN single point, 10 runs: from 38 s (20 atoms, 768 k-points) to 12 min (80 atoms, 32 k-points, cell with vacuum) on 16 vCPUs, summing to 39 min.", "Together these used 57 vCPU-hours.", "These runs were for 6 cuts of its faces together."]}}